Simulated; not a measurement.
{"formula": "Al2O3", "space_group": "R-3c", "property": "a dopant's or impurity's charge states, levels and formation energy", "of": {"defect": "interstitial Ti"}, "series": ["Guests between the atoms in Al2O3 (R-3c)", "Ti between the atoms in different crystals"], "results": {"r²SCAN": {"method": {"name": "r²SCAN supercell at one k-point, searched from several starting structures in PBEsol, corrected for its size, and set against HSE06's band edges, with the energies of the states that are stable or nearly so from a larger supercell of 190 atoms", "program": "VASP 6.6.1 for the supercells and the alignment of the band edges, and our DFT code for the host's permittivities, gap in HSE06 and competing phases, with our own scripts for the search, the relaxations and the size correction", "known_error": "As it's run here, against 10 measured levels of interstitials (all in Si or Ge), this method was 0.08 eV off on average, or 7% of the gap (18% at worst), where guessing mid-gap is 27% off. Any that it didn't find in the gap (2) count as at its edge. That passed our mark. The tests of the method as it's run here weren't blind: the calculation, and our rules for which values count, were refined after results on those cases had been seen, though nothing was fitted to them. Formation energies were checked only for 8 interstitial 3d metals in Si, and were 0.43 eV (16%) from measured ones on average, and mostly too low.", "formation_energies": "They are VASP's, all lowered by 0.25 eV, which is our DFT code's difference from it on single points at a charge of +3, each with its own elements. That is because VASP's PAW files here are lighter. At a charge of 0 the shifted energy still lies about 0.10 eV below our DFT code's."}, "values": {"host_band_gap_in_HSE06_eV": 8.11, "stable_charges": [4, 3, 2, 1, 0, -2], "transition_levels": [{"charges": "+4/+3", "above_valence_band_eV": 3.16, "below_conduction_band_eV": 4.95}, {"charges": "+3/+2", "above_valence_band_eV": 5.04, "below_conduction_band_eV": 3.07}, {"charges": "+2/+1", "above_valence_band_eV": 5.68, "below_conduction_band_eV": 2.43}, {"charges": "+1/0", "above_valence_band_eV": 7.0, "below_conduction_band_eV": 1.11}, {"charges": "0/-2", "above_valence_band_eV": 7.93, "below_conduction_band_eV": 0.18}], "formation_energy_with_fermi_level_at_valence_band_top_eV": {"+4": -10.82, "+3": -7.66, "+2": -2.62, "+1": 3.06, "0": 10.06, "-1": 18.42, "-2": 25.92, "-3": 34.36}, "formation_energy_with_fermi_level_in_mid_gap_eV": 4.51, "growth_for_these_energies": {"favours_the_defect": "most", "chemical_potentials_from_elements_at_0_K_eV": {"Ti": -0.5}, "in_equilibrium_with": ["solid Ti₃Al₂O from Alexandria", "solid TiO from the Materials Project"]}, "unpaired_electrons": {"+4": 0, "+3": 1, "+2": null, "+1": null, "0": 2, "-2": 2}, "capture_of_a_carrier": {"charge_before": 4, "captures": "electron", "zero_phonon_line_eV": 4.95, "relaxation_energy_eV": 1.26, "mean_phonon_energy_meV": 91, "huang_rhys_factor": 13.8, "classical_barrier_to_nonradiative_capture_eV": 2.72, "emission_peak_if_radiative_eV": 3.69, "emission_width_at_300_K_eV": 0.82}}, "bader_charges": {"method": "Bader's partition of r²SCAN's density in our DFT code, on VASP's structures and spins, in units of e. They are usually much smaller than formal charges.", "doubt": "For this defect, or for many in silicon, our DFT code warned of the partition, or left some electrons in basins without a nucleus. So all these charges may be far off.", "by_the_cell's_charge": {"+4": {"guest": 2.36, "nearest_neighbours": [{"element": "O", "count": 6, "mean_charge": -1.56, "in_the_perfect_crystal": -1.73}]}, "+3": {"guest": 2.02, "nearest_neighbours": [{"element": "O", "count": 6, "mean_charge": -1.63, "in_the_perfect_crystal": -1.73}]}, "+2": {"guest": 1.38, "nearest_neighbours": [{"element": "Al", "count": 2, "mean_charge": 2.57, "in_the_perfect_crystal": 2.6}, {"element": "O", "count": 6, "mean_charge": -1.67, "in_the_perfect_crystal": -1.73}]}, "+1": {"guest": 0.81, "nearest_neighbours": [{"element": "Al", "count": 2, "mean_charge": 2.51, "in_the_perfect_crystal": 2.6}, {"element": "O", "count": 6, "mean_charge": -1.7, "in_the_perfect_crystal": -1.73}]}, "0": {"guest": 0.32, "nearest_neighbours": [{"element": "Al", "count": 2, "mean_charge": 2.46, "in_the_perfect_crystal": 2.6}, {"element": "O", "count": 6, "mean_charge": -1.73, "in_the_perfect_crystal": -1.73}]}, "−2": {"guest": 0.25, "nearest_neighbours": [{"element": "Al", "count": 4, "mean_charge": 2.15, "in_the_perfect_crystal": 2.6}, {"element": "O", "count": 5, "mean_charge": -1.72, "in_the_perfect_crystal": -1.73}]}}}, "second_code": {"method": "Our DFT code repeated the stable states in r²SCAN as single points on VASP's structures and spins, with its own PAW files and its own energies of the elements. It then searched each for a lower electronic state, with the spin free and the atoms held. The structures, the band edges, any change in a larger supercell and any hydrogen-like estimate are taken from the first calculation, so those aren't checked.", "levels_above_valence_band": {"(+4/+3)": {"VASP_eV": 3.16, "dft_eV": 3.2, "difference_as_percent_of_the_gap": 0.5}, "(+3/+2)": {"VASP_eV": 5.04, "dft_eV": 5.05, "difference_as_percent_of_the_gap": 0.1}, "(+2/+1)": {"VASP_eV": 5.68, "dft_eV": 5.75, "difference_as_percent_of_the_gap": 0.8}, "(+1/0)": {"VASP_eV": 7.0, "dft_eV": 7.03, "difference_as_percent_of_the_gap": 0.4}, "(0/−2)": {"VASP_eV": 7.93, "dft_eV": 7.91, "difference_as_percent_of_the_gap": -0.3}}, "formation_energy_from_the_elements_in_mid_gap": {"VASP_eV": 4.26, "dft_eV": 4.01, "difference_as_percent": -5.9}, "search_by_charge": {"+4": "It found no state more than 0.05 eV lower.", "+3": "It found no state more than 0.05 eV lower.", "+2": "It found no state more than 0.05 eV lower.", "+1": "It found no state more than 0.05 eV lower.", "0": "It found no state more than 0.05 eV lower.", "−2": "It found no state more than 0.05 eV lower."}}, "g0w0": {"method": "Our DFT code ran G₀W₀ from r²SCAN, without spin–orbit coupling, on the host's own cell, with a k-mesh of 3×3×3, and on the defect's closed shells, with the supercell's 80 sites and one k-point. A closed shell's quasiparticle gives the level with the atoms held, and our own code corrects that for the cell's size, taking its charge as a point. VASP's energy of the relaxation that follows is added where an electron leaves, and subtracted where one arrives. A level that takes several electrons at once is the mean of its steps. These levels weren't converged in the cell's size or checked against measurements, and a d or f level can depend strongly on the functional from which G₀W₀ starts.", "host's_gap_eV": 9.68, "levels": {"(+4/+3)": {"r²SCAN's_level_as_percent_of_HSE06's_gap": 39, "G₀W₀'s_level_above_its_valence_band_eV": 3.52, "as_percent_of_its_gap": 36, "steps": [{"from_charge": 4, "to_charge": 3, "G₀W₀'s_level_with_the_atoms_held_eV": 4.61, "r²SCAN's_relaxation_energy_eV": 1.25, "change_in_a_larger_supercell_eV": 0.16}]}}}}, "HSE06": {"method": {"name": "HSE06 supercell at one k-point, with the atoms relaxed from where r²SCAN left them after a search in PBEsol, and also from where the other hybrid did, and corrected for its size, with r²SCAN's changes of energy in a larger supercell of 190 atoms", "program": "Our DFT code, after the semilocal runs in VASP 6.6.1, with our own scripts for the search, the relaxations and the size correction", "known_error": "As it's run here, against 9 measured levels of interstitials (all in Si or Ge), this method was 0.13 eV off on average, or 12% of the gap (28% at worst), where guessing mid-gap is 26% off. Any that it didn't find in the gap (2) count as at its edge. That missed our pass mark, since it lacked over a fifth of the levels. It gave no value for 1 more. The tests of the method as it's run here weren't blind: the calculation, and our rules for which values count, were refined after results on those cases had been seen, though nothing was fitted to them."}, "values": {"host_band_gap_eV": 8.12, "stable_charges": [4, 3, 2, 1, 0, -2], "transition_levels": [{"charges": "+4/+3", "above_valence_band_eV": 2.8, "below_conduction_band_eV": 5.32}, {"charges": "+3/+2", "above_valence_band_eV": 4.99, "below_conduction_band_eV": 3.13}, {"charges": "+2/+1", "above_valence_band_eV": 5.65, "below_conduction_band_eV": 2.47}, {"charges": "+1/0", "above_valence_band_eV": 7.01, "below_conduction_band_eV": 1.11}, {"charges": "0/-2", "above_valence_band_eV": 7.79, "below_conduction_band_eV": 0.33}], "capture_of_a_carrier": {"charge_before": 2, "captures": "hole", "zero_phonon_line_eV": 4.99, "relaxation_energy_eV": 2.19, "mean_phonon_energy_meV": null, "huang_rhys_factor": null, "classical_barrier_to_nonradiative_capture_eV": null, "emission_peak_if_radiative_eV": 2.8, "emission_width_at_300_K_eV": null}}}, "DD-RSH-CAM": {"method": {"name": "DD-RSH-CAM supercell at one k-point, with the atoms relaxed from where r²SCAN left them after a search in PBEsol, and corrected for its size, with r²SCAN's changes of energy in a larger supercell of 190 atoms", "program": "Our DFT code, after the semilocal runs in VASP 6.6.1, with our own scripts for the search, the relaxations and the size correction", "known_error": "As it's run here, against 9 measured levels of interstitials (all in Si or Ge), this method was 0.23 eV off on average, or 20% of the gap (54% at worst), and mostly too high, where guessing mid-gap is 26% off. Any that it didn't find in the gap (2) count as at its edge. That missed our pass mark, since it lacked over a fifth of the levels. It gave no value for 1 more. The tests of the method as it's run here weren't blind: the calculation, and our rules for which values count, were refined after results on those cases had been seen, though nothing was fitted to them."}, "values": {"host_band_gap_eV": 9.99, "stable_charges": [4, 3, 2, 1, 0, -2, -3, -4], "transition_levels": [{"charges": "+4/+3", "above_valence_band_eV": 3.7, "below_conduction_band_eV": 6.29}, {"charges": "+3/+2", "above_valence_band_eV": 6.55, "below_conduction_band_eV": 3.44}, {"charges": "+2/+1", "above_valence_band_eV": 7.26, "below_conduction_band_eV": 2.73}, {"charges": "+1/0", "above_valence_band_eV": 8.51, "below_conduction_band_eV": 1.48}, {"charges": "0/-2", "above_valence_band_eV": 9.09, "below_conduction_band_eV": 0.9}, {"charges": "-2/-3", "above_valence_band_eV": 9.71, "below_conduction_band_eV": 0.28}, {"charges": "-3/-4", "above_valence_band_eV": 9.74, "below_conduction_band_eV": 0.25}], "capture_of_a_carrier": {"charge_before": 4, "captures": "electron", "zero_phonon_line_eV": 6.29, "relaxation_energy_eV": 1.48, "mean_phonon_energy_meV": 95, "huang_rhys_factor": 15.6, "classical_barrier_to_nonradiative_capture_eV": 3.91, "emission_peak_if_radiative_eV": 4.81, "emission_width_at_300_K_eV": 0.91}}}}, "agreement": "The functionals r²SCAN, HSE06 and DD-RSH-CAM agree that this defect can turn positive (a donor level) or negative (an acceptor level), but not on its charges: in r²SCAN and HSE06 it is stable at a charge of +4, +3, +2, +1, 0 and −2; in DD-RSH-CAM at +4, +3, +2, +1, 0, −2, −3 and −4. A level counts here however deep it is, and needn't dope the crystal. Of the levels that can be compared, (0/−2) differs most: r²SCAN, HSE06 and DD-RSH-CAM put it 98%, 96% and 91% of the way up their gaps, and differ by 7% of the gap. These results aren't independent: the hybrids start from r²SCAN's structures and spins, or from each other's, and try no other charge, and r²SCAN takes HSE06's band edges.", "formation_energy_from_the_elements_in_mid_gap": {"about": "The guest comes from its element at 0 K, and any atom that it replaces returns to its own, so no compound limits their chemical potentials. The Fermi level is in the middle of HSE06's gap, and each method has its own lowest charge there. The elements have r²SCAN's structures and magnetic orders in each method, but for weak moments and moves worth under 0.05 eV, and any change that r²SCAN found in a larger supercell is added in each. Unless it's noted otherwise, the r²SCAN and rev-vdW-DF2 values are VASP's, shifted by our DFT code's difference from it on single points in r²SCAN. The HSE06 value comes from the same code and supercells as its levels, with no dispersion forces. The rev-vdW-DF2 value comes from single points in VASP on r²SCAN's structures and spins, at each charge within 0.5 eV of the lowest in r²SCAN. HSE06's and rev-vdW-DF2's formation energies haven't been checked against measurements. HSE06's value rests on elemental Ti, and a hybrid is poorly suited to a metal with partly filled d bands. The shift of VASP's values is 0.25 eV downwards.", "r²SCAN": {"program": "VASP, shifted towards our DFT code", "charge": 3, "energy_eV": 4.01}, "HSE06": {"program": "our DFT code", "charge": 3, "energy_eV": 3.69, "by_charge_with_fermi_level_at_valence_band_top_eV": {"+4": -11.29, "+3": -8.49, "+2": -3.5, "+1": 2.15, "0": 9.16, "−2": 24.75}}, "rev-vdW-DF2": {"program": "VASP, shifted towards our DFT code", "charge": 3, "energy_eV": 4.62}, "agreement": {"on_the_sign": "they agree", "spread_eV": 0.93, "spread_as_percent_of_the_mean_size": 23}}, "explaining_quantities": {"about": "These are for the first supercell, and the charges that came out stable, except those whose energy is only an estimate. Each functional relaxes from the last one's structure, and stops once it's predicted to gain under 8 meV more (16 in r²SCAN, after its first step), so distances may be a few hundredths of an Å off its own minimum, or still the last one's. One k-point can split bonds that should be equal, by as much as 6% for a soft centre in a narrow gap, and so a splitting of that size doesn't show a real distortion. A guest's move off its site may be false too. Orbitals are Kohn–Sham ones at the supercell's one k-point, which misses the band edges, and count from that functional's own valence-band top with no correction for the cell's charge, so they aren't transition levels. The nearest atoms needn't all be bonded.", "host_band_edges_on_r²SCAN's_structure_with_the_mean_potentials_aligned": {"r²SCAN": {"valence_band_top_eV": 0.0, "conduction_band_bottom_eV": 7.15}, "HSE06": {"valence_band_top_eV": -0.88, "conduction_band_bottom_eV": 7.23}}, "host_static_permittivity_in_r²SCAN_principal_values": [9.4, 9.4, 11.4], "r²SCAN": {"moments_and_shares": "within VASP's atomic spheres", "by_charge": {"+4": {"nearest_atoms_Å": {"O": [1.82, 1.87, 1.95, 1.97, 2.02, 2.19]}, "largest_move_of_a_host_atom_Å": 2.78, "the_cell's_moment_μB": 0, "highest_filled_orbital": {"eV": -0.3, "percent_on_the_guest": 0}, "lowest_empty_orbital": {"eV": 3.42, "percent_on_the_guest": 88}}, "+3": {"nearest_atoms_Å": {"O": [1.91, 1.94, 2.03, 2.05, 2.06, 2.18]}, "largest_move_of_a_host_atom_Å": 2.78, "the_cell's_moment_μB": 1, "moment_on_the_guest_μB": 0.89, "highest_filled_orbital": {"eV": 3.73, "percent_on_the_guest": 90}, "lowest_empty_orbital": {"eV": 4.72, "percent_on_the_guest": 91}}, "+2": {"is_settled": false, "nearest_atoms_Å": {"O": [2.02, 2.02, 2.03, 2.03, 2.05, 2.05], "Al": [2.28, 2.28]}, "largest_move_of_a_host_atom_Å": 0.36, "the_cell's_moment_μB": 2, "moment_on_the_guest_μB": 1.59, "highest_filled_orbital": {"eV": 4.51, "percent_on_the_guest": 90}, "lowest_empty_orbital": {"eV": 5.31, "percent_on_the_guest": 90}}, "+1": {"is_settled": false, "nearest_atoms_Å": {"O": [2.08, 2.09, 2.09, 2.09, 2.1, 2.11], "Al": [2.22, 2.23]}, "largest_move_of_a_host_atom_Å": 0.3, "the_cell's_moment_μB": 1, "moment_on_the_guest_μB": 0.83, "highest_filled_orbital": {"eV": 5.53, "percent_on_the_guest": 89}, "lowest_empty_orbital": {"eV": 6.32, "percent_on_the_guest": 90}}, "0": {"nearest_atoms_Å": {"O": [2.15, 2.15, 2.16, 2.16, 2.16, 2.16], "Al": [2.19, 2.2]}, "largest_move_of_a_host_atom_Å": 0.28, "the_cell's_moment_μB": 2, "moment_on_the_guest_μB": 1.51, "highest_filled_orbital": {"eV": 6.35, "percent_on_the_guest": 88}, "lowest_empty_orbital": {"eV": 7.99, "percent_on_the_guest": 6}}, "-2": {"nearest_atoms_Å": {"O": [2.12, 2.14, 2.16, 2.17, 2.19], "Al": [2.26, 2.27, 2.56, 2.59]}, "largest_move_of_a_host_atom_Å": 1.45, "the_cell's_moment_μB": 2, "moment_on_the_guest_μB": 1.32, "highest_filled_orbital": {"eV": 5.98, "percent_on_the_guest": 84}, "lowest_empty_orbital": {"eV": 7.28, "percent_on_the_guest": 54}}}}, "HSE06": {"moments_and_shares": "Hirshfeld's and Voronoi's, in our DFT code", "by_charge": {"+4": {"nearest_atoms_Å": {"O": [1.8, 1.86, 1.93, 1.96, 2.01, 2.18]}, "largest_move_of_a_host_atom_Å": 2.78, "the_cell's_moment_μB": 0, "highest_filled_orbital": {"eV": -0.32, "percent_on_the_guest": 0}, "lowest_empty_orbital": {"eV": 5.0, "percent_on_the_guest": 76}}, "+3": {"nearest_atoms_Å": {"O": [1.9, 1.93, 2.01, 2.03, 2.05, 2.16]}, "largest_move_of_a_host_atom_Å": 2.78, "the_cell's_moment_μB": 1, "moment_on_the_guest_μB": 0.84, "highest_filled_orbital": {"eV": 3.26, "percent_on_the_guest": 78}, "lowest_empty_orbital": {"eV": 6.48, "percent_on_the_guest": 76}}, "+2": {"nearest_atoms_Å": {"O": [2.02, 2.02, 2.02, 2.02, 2.04, 2.04], "Al": [2.29, 2.29]}, "largest_move_of_a_host_atom_Å": 0.37, "the_cell's_moment_μB": 2, "moment_on_the_guest_μB": 1.44, "highest_filled_orbital": {"eV": 4.36, "percent_on_the_guest": 74}, "lowest_empty_orbital": {"eV": 7.14, "percent_on_the_guest": 70}}, "+1": {"nearest_atoms_Å": {"O": [2.07, 2.07, 2.08, 2.08, 2.09, 2.1], "Al": [2.23, 2.23]}, "largest_move_of_a_host_atom_Å": 0.31, "the_cell's_moment_μB": 1, "moment_on_the_guest_μB": 0.75, "highest_filled_orbital": {"eV": 5.53, "percent_on_the_guest": 72}, "lowest_empty_orbital": {"eV": 8.1, "percent_on_the_guest": 66}}, "0": {"nearest_atoms_Å": {"O": [2.14, 2.14, 2.14, 2.14, 2.14, 2.14], "Al": [2.2, 2.21]}, "largest_move_of_a_host_atom_Å": 0.29, "the_cell's_moment_μB": 2, "moment_on_the_guest_μB": 1.39, "highest_filled_orbital": {"eV": 6.54, "percent_on_the_guest": 68}, "lowest_empty_orbital": {"eV": 8.99, "percent_on_the_guest": 3}}, "-2": {"nearest_atoms_Å": {"O": [2.12, 2.14, 2.16, 2.16, 2.19], "Al": [2.24, 2.29, 2.55, 2.59]}, "largest_move_of_a_host_atom_Å": 1.46, "the_cell's_moment_μB": 2, "moment_on_the_guest_μB": 1.27, "highest_filled_orbital": {"eV": 6.05, "percent_on_the_guest": 63}, "lowest_empty_orbital": {"eV": 8.35, "percent_on_the_guest": 28}}}}, "DD-RSH-CAM": {"moments_and_shares": "Hirshfeld's and Voronoi's, in our DFT code", "by_charge": {"+4": {"nearest_atoms_Å": {"O": [1.8, 1.86, 1.92, 1.95, 2.0, 2.16]}, "largest_move_of_a_host_atom_Å": 2.78, "the_cell's_moment_μB": 0, "highest_filled_orbital": {"eV": -0.34, "percent_on_the_guest": 0}, "lowest_empty_orbital": {"eV": 7.44, "percent_on_the_guest": 75}}, "+3": {"nearest_atoms_Å": {"O": [1.91, 1.94, 2.01, 2.03, 2.05, 2.14]}, "largest_move_of_a_host_atom_Å": 2.79, "the_cell's_moment_μB": 1, "moment_on_the_guest_μB": 0.85, "highest_filled_orbital": {"eV": 2.59, "percent_on_the_guest": 77}, "lowest_empty_orbital": {"eV": 9.09, "percent_on_the_guest": 74}}, "+2": {"nearest_atoms_Å": {"O": [2.01, 2.01, 2.02, 2.02, 2.03, 2.03], "Al": [2.3, 2.3]}, "largest_move_of_a_host_atom_Å": 0.37, "the_cell's_moment_μB": 2, "moment_on_the_guest_μB": 1.48, "highest_filled_orbital": {"eV": 4.21, "percent_on_the_guest": 75}, "lowest_empty_orbital": {"eV": 9.89, "percent_on_the_guest": 66}}, "+1": {"nearest_atoms_Å": {"O": [2.07, 2.07, 2.08, 2.08, 2.09, 2.09], "Al": [2.23, 2.24]}, "largest_move_of_a_host_atom_Å": 0.31, "the_cell's_moment_μB": 1, "moment_on_the_guest_μB": 0.78, "highest_filled_orbital": {"eV": 5.9, "percent_on_the_guest": 52}, "lowest_empty_orbital": {"eV": 10.75, "percent_on_the_guest": 60}}, "0": {"nearest_atoms_Å": {"O": [2.14, 2.14, 2.14, 2.14, 2.14, 2.14], "Al": [2.22, 2.22]}, "largest_move_of_a_host_atom_Å": 0.3, "the_cell's_moment_μB": 2, "moment_on_the_guest_μB": 1.45, "highest_filled_orbital": {"eV": 6.97, "percent_on_the_guest": 41}, "lowest_empty_orbital": {"eV": 10.95, "percent_on_the_guest": 2}}, "-2": {"nearest_atoms_Å": {"O": [2.12, 2.14, 2.15, 2.16, 2.17], "Al": [2.27, 2.32, 2.57, 2.63]}, "largest_move_of_a_host_atom_Å": 1.48, "the_cell's_moment_μB": 2, "moment_on_the_guest_μB": 1.38, "highest_filled_orbital": {"eV": 6.5, "percent_on_the_guest": 36}, "lowest_empty_orbital": {"eV": 10.47, "percent_on_the_guest": 19}}, "-3": {"nearest_atoms_Å": {"O": [2.13, 2.15, 2.17, 2.19, 2.22], "Al": [2.25, 2.35, 2.48, 2.55]}, "largest_move_of_a_host_atom_Å": 1.57, "the_cell's_moment_μB": 1, "moment_on_the_guest_μB": 0.89, "highest_filled_orbital": {"eV": 7.25, "percent_on_the_guest": 29}, "lowest_empty_orbital": {"eV": 11.13, "percent_on_the_guest": 3}}, "-4": {"nearest_atoms_Å": {"O": [2.14, 2.14, 2.18, 2.2, 2.51], "Al": [2.29, 2.32, 2.5, 2.51, 2.64]}, "largest_move_of_a_host_atom_Å": 1.6, "the_cell's_moment_μB": 0, "highest_filled_orbital": {"eV": 5.55, "percent_on_the_guest": 37}, "lowest_empty_orbital": {"eV": 10.53, "percent_on_the_guest": 32}}}}}, "structure": {"host": {"relaxed_in": "r²SCAN", "relaxed_by": "our DFT code", "cell": {"a": 4.759, "c": 12.996}, "sites": [["Al", "12c", 0, 0, 0.1481], ["O", "18e", 0.3064, 0, 0.25]], "starting_structure": "a measured one from the Crystallography Open Database"}, "defect_in_r²SCAN": {"supercell_vectors_Å": [[-4.759, -8.244, 0.0], [-9.519, 0.0, 0.0], [-4.759, -2.748, -8.664]], "the_16_nearest_atoms_from_the_guest_by_charge_Å": {"+4": [["O", -1.63, 0.03, -0.8], ["O", 1.06, 1.34, -0.78], ["O", -0.64, 1.2, 1.39], ["O", 1.0, -1.51, -0.78], ["O", -0.59, -1.34, 1.4], ["O", 1.7, -0.13, 1.37], ["Al", 0.09, -0.07, 2.77], ["Al", -2.35, 1.37, 0.56], ["Al", 2.51, -1.43, 0.3], ["Al", 0.04, -2.88, 0.57], ["Al", 2.53, 1.41, 0.58], ["O", -1.54, 2.54, -0.78], ["O", -1.32, -2.78, -0.78], ["Al", 0.08, 2.73, -1.66], ["Al", -2.31, -1.47, -1.66], ["O", 3.2, -0.08, -0.77]], "+3": [["O", 1.72, -0.24, 0.8], ["O", -0.84, 1.55, 0.8], ["O", 0.7, 1.24, -1.44], ["O", -0.89, -1.65, 0.84], ["O", -1.5, -0.13, -1.41], ["O", 0.71, -1.53, -1.38], ["Al", -0.04, -0.06, -2.74], ["Al", -0.03, 2.7, -0.54], ["Al", -0.03, -2.85, -0.28], ["Al", 2.45, -1.44, -0.57], ["Al", -2.5, -1.44, -0.56], ["O", 1.42, 2.64, 0.79], ["Al", 2.37, 1.32, 1.65], ["O", -3.1, -0.21, 0.78], ["Al", -2.42, 1.31, 1.64], ["O", 1.49, -2.78, 0.78]], "+2, not settled": [["O", 0.89, 1.41, 1.14], ["O", -0.89, -1.41, -1.14], ["O", -0.79, 1.48, -1.14], ["O", 0.79, -1.48, 1.14], ["O", 1.69, -0.07, -1.15], ["O", -1.69, 0.07, 1.15], ["Al", -0.01, 0.0, 2.28], ["Al", 0.01, 0.0, -2.28], ["Al", -2.45, -1.42, 0.27], ["Al", 2.45, 1.42, -0.27], ["Al", 2.46, -1.42, 0.25], ["Al", 0.0, 2.84, 0.26], ["Al", -2.46, 1.42, -0.25], ["Al", 0.0, -2.84, -0.26], ["O", 1.43, 2.73, -1.07], ["O", -1.44, -2.73, 1.07]], "+1, not settled": [["O", 0.96, 1.5, 1.08], ["O", -0.96, -1.49, -1.1], ["O", -1.78, 0.1, 1.08], ["O", 1.77, -0.1, -1.1], ["O", 0.81, -1.6, 1.1], ["O", -0.81, 1.6, -1.11], ["Al", 0.01, -0.02, 2.22], ["Al", -0.01, 0.02, -2.23], ["Al", 2.45, -1.4, 0.24], ["Al", -2.45, 1.4, -0.26], ["Al", -2.44, -1.43, 0.24], ["Al", 2.44, 1.43, -0.25], ["Al", -0.01, 2.84, 0.23], ["Al", 0.01, -2.83, -0.24], ["O", 3.1, 0.12, 1.09], ["O", -1.65, 2.63, 1.08]], "0": [["O", -1.01, -1.54, -1.11], ["O", 1.02, 1.55, 1.1], ["O", 1.85, -0.11, -1.1], ["O", 0.84, -1.66, 1.09], ["O", -1.86, 0.11, 1.09], ["O", -0.84, 1.65, -1.1], ["Al", 0.0, 0.0, -2.19], ["Al", 0.0, 0.01, 2.2], ["Al", -0.02, 2.81, 0.24], ["Al", -2.42, -1.42, 0.24], ["Al", 2.42, 1.42, -0.24], ["Al", 0.02, -2.81, -0.25], ["Al", 2.44, -1.39, 0.24], ["Al", -2.45, 1.39, -0.25], ["O", -1.46, -2.75, 1.1], ["O", 3.11, 0.12, 1.1]], "-2": [["O", 1.67, -0.3, -1.28], ["O", 0.75, -1.79, 0.91], ["O", -1.0, 1.31, -1.4], ["O", -1.94, 0.01, 0.97], ["O", -1.01, -1.53, -1.19], ["Al", -0.11, 0.17, 2.25], ["Al", -0.06, -0.11, -2.27], ["Al", 0.04, 2.5, 0.57], ["Al", 2.2, 1.32, -0.38], ["Al", 2.36, -1.51, 0.13], ["Al", -2.5, 1.28, -0.35], ["Al", -0.05, -2.92, -0.34], ["Al", -2.53, -1.51, 0.15], ["O", 0.4, 1.94, 2.2], ["O", 3.05, -0.03, 0.98], ["O", -1.82, 2.52, 1.0]]}}}, "notes": {"on all the methods": ["Charges from +4 to −4 were calculated, in a supercell of 80 atoms whose images lie 9.5 Å apart. There, at one mean-value k-point, away from Γ, VASP relaxed 133 defect structures with PBEsol, and then, with r²SCAN, the best at each charge that the defect held. A relaxation stops, often at its first step in the second functional, once it is predicted to gain under 4 meV more in the first or 8 meV in the second (16 after its first step), and that gain is counted. One that runs out of steps may have up to 50 meV left. The size correction (after Kumagai and Oba) uses a static permittivity of 9.4 to 11.4 by axis. Of the structures in PBEsol, 92 began from random places, at charges of +4, +3, +2, +1, 0, −1, −2, −3 and −4, and two of these came to no usable end. Where PBEsol left other forms near the best there, the lowest few were relaxed in r²SCAN too. Last, seven in PBEsol began from the best structure of a nearby charge. That stage, with its finds carried to nearby charges, lowered the first supercell's own state by 1.83 eV at +4 and 0.95 eV at +3. Since the first supercell's size can decide between close structures, two more of them, at charges of +2 and −4, were relaxed in r²SCAN in a larger one too. No clearly lower state came of that.", "Only its likeliest places and some random ones were calculated, so a lower one may have been missed.", "A guest that takes a host atom's site, and leaves that atom between the others, can count as this defect too, but the search often misses such forms. The values aren't compared with those of the two as separate defects, which may cost less.", "At a charge of +4 and +3 it has in effect taken one Al's site in the first supercell, so the atom without a site is the host's.", "Only the nearest neighbours are listed, so longer bonds may be left out.", "Every value leaves out spin–orbit coupling, which in r²SCAN hardly changes the host's gap.", "The host was relaxed with its symmetry kept. On a coarser k-mesh that both codes took, VASP's gap with the supercell's PAW files differs from our DFT code's in HSE06 by −0.025 eV (−0.3%), and in DD-RSH-CAM by −0.117 eV (−1.2%). The conduction-band bottom is set by our DFT code's gap, so depths below it from VASP's cells would change by as much against VASP's own.", "DD-RSH-CAM's share of exact exchange comes from the electronic permittivity in r²SCAN, and wasn't made self-consistent. Fitted to the screening in the random-phase approximation on r²SCAN's bands, its inverse range is 1.56 Å⁻¹.", "The search can still miss a lower structure. In 91 settled defects of a random sample, twelve further random starting structures at each charge that they held lowered the least energy at some Fermi level by over 0.1 eV in 11, in r²SCAN's first supercell. The median of those falls was 0.4 eV (17% of the gap), and the largest 1.9 eV. Counting unstable charges too, 27 of 424 states fell by over 0.1 eV. This record's values include no such further random structures.", "To scale any error here, 0.1 eV is 1.2% of this crystal's gap in HSE06. The tests and other runs of ours that the methods' notes cite mostly used earlier builds of the programs."], "on r²SCAN": ["Aligned by the mean electrostatic potential, HSE06's valence-band top lies 0.88 eV below r²SCAN's, and its conduction-band bottom 0.07 eV above r²SCAN's, whose gap is 7.15 eV with the supercell's settings. Unless it is said below, a deep level stays put while those edges move, so its depth changes by that edge's shift.", "With r²SCAN, VASP also relaxed the states that are stable or nearly so in a larger supercell, of 190 atoms whose images lie 12.7 Å apart, and corrected them likewise. That changed their energies by −0.19 eV at +4, −0.02 eV at +3, −0.03 eV at +2, −0.10 eV at +1, −0.16 eV at 0, −0.17 eV at −1, −0.21 eV at −2 and +0.84 eV at −4. The results include those changes, while the structures and the relaxation that follows a capture are the first cell's. Any other charge takes the change of the nearest one that was repeated. Counting from the valence-band top, the first cell alone gave (+4/+3) at 3.00 eV; (+3/+2) at 5.05 eV; (+2/+1) at 5.75 eV; (+1/0) at 7.06 eV; (0/−2) at 7.95 eV. A still larger cell might move (+4/+3) by up to as much again, either way.", "The level (0/−2) takes more than one electron at once (negative U), and there the charge −1 lies 0.43 eV higher.", "At a charge of +4, it has 6 O at 1.82 to 2.19 Å, and one Al atom has moved 2.8 Å away from it. At a charge of +3, with one unpaired electron and 93% of the atoms' spin on one Ti, it has 6 O at 1.91 to 2.18 Å, and one Al atom has moved 2.8 Å away from it. At a charge of +2, with two unpaired electrons and 89% of the atoms' spin on one Ti, it has 6 O at 2.03 Å and 2 Al at 2.28 Å. At a charge of +1, with one unpaired electron and 93% of the atoms' spin on one Ti, it has 6 O at 2.09 Å and 2 Al at 2.22 Å. At a charge of 0, with two unpaired electrons and 92% of the atoms' spin on one Ti, it has 6 O at 2.16 Å and 2 Al at 2.19 Å.", "From its element at 0 K, whatever else that would form, it costs 0.50 eV less.", "At a charge of +4 the defect can capture an electron from the conduction-band bottom, which frees 4.95 eV. The atoms then move, by 1.0 amu^½ Å in mass-weighted distance, and give 1.26 eV to phonons, so the emission peaks at 3.69 eV. Of that relaxation, 0.54 eV is the correction for the cell's size, mostly for the ions' polarisation beyond it. The motion and its forces are only those within the cell. By the forces that set off that motion, the phonons' mean energy is 91 meV, and so the Huang–Rhys factor is 14. That makes the band 0.80 eV wide at half its height in the cold, and 0.82 eV at 300 K. The two states' parabolas cross 2.7 eV up, which is the classical barrier to capture without light. Any error in HSE06's gap passes into these energies. Stiff modes rule the phonons' mean energy, so the Huang–Rhys factor is a lower bound. This isn't the light of a transition within Ti's own d or f shells, which wasn't calculated. In our tests of an earlier version of this method in GaN, emission peaks were 0.15 to 0.9 eV too low, or 4 to 26% of its gap.", "Where Ti has a partly filled d or f shell, its levels are less sure, since r²SCAN misplaces such a shell. The spin isn't settled, since in the first supercell, with no unpaired electrons the charge of +2 lies only about 0.08 eV higher than with two; and with three unpaired electrons the charge of +1 lies only about 0.07 eV higher than with one. That near the conduction-band bottom, and at so high a charge, (0/−2) may not lie in the gap at all, given the error of the correction for the cell's size.", "With the Fermi level at the valence-band top, the formation energy is 43.51 eV at a charge of −4. By these runs that charge is never stable, and in a larger cell the defect may not keep it.", "O₂ is taken as no richer than at 1000 K and 1 bar, and all else is at 0 K. With the Fermi level less than 2.71 eV above the valence-band top its energy is below zero, so it would form until it had pushed the Fermi level back.", "The size correction reaches 4.1 eV in the first supercell, so the energy at a charge of +4 and +3 is less sure. Its structure at a charge of −2 isn't described here, and may differ by bonds that are broken or made. HSE06 often makes so wide a gap too narrow, by a few tenths of an eV or, in the widest, by over 2 eV, so levels may lie further from one edge or both than is given, and one just inside the true gap may be missed. The edges' error also passes into the formation energies of charged states, and of those with a shallow or localised carrier.", "The chemical potentials rest on energies at 0 K in r²SCAN, by our DFT code, of the elements, the host and any competing phases, each relaxed within its symmetry and searched for lower magnetic states in small cells. Those phases were picked from lists of known and predicted crystals by earlier calculations and learned potentials' estimates, so one may have been missed. Unmeasured cells that seem to be only the host with a little of the guest weren't counted.", "The potentials depend on a compound of which our lists have no measured structure. If it isn't really so stable, the defect would usually cost less."], "on HSE06": ["Our DFT code then relaxed the perfect cell and 13 of the defect's structures in HSE06, on the same lattice. The perfect cell's atoms hardly moved. The valence-band top and the gap of 8.12 eV are HSE06's by our DFT code for the crystal's own cell, whose atoms were relaxed likewise, but on a k-mesh and with its symmetry kept. That widened the gap by 0.01 eV.", "At each structure's end our DFT code searched for a lower electronic state, with the net spin free. The atoms were held in that search, so it can miss a state that is lower only once they have moved. For the states that count it found none more than 0.03 eV lower.", "At a charge of −4 the defect was also relaxed from the structure and spin that it has in DD-RSH-CAM, which gave the state that counts, whose gain on relaxing is from there.", "With r²SCAN, VASP also relaxed the states that are stable or nearly so in a larger supercell, of 190 atoms whose images lie 12.7 Å apart, and corrected them likewise. That changed their energies by −0.19 eV at +4, −0.02 eV at +3, −0.03 eV at +2, −0.10 eV at +1, −0.16 eV at 0, −0.17 eV at −1, −0.21 eV at −2 and +0.84 eV at −4. HSE06 wasn't run in that cell, and its energies at those charges are given the same changes. A still larger cell might move a level by up to as much again, either way. Any other charge takes the change of the nearest one that was repeated.", "As the Fermi level rises through the gap, the defect's charge goes from +4 to +3, then +2, then +1, then 0, then −2. (+4/+3) lies 2.80 eV above the valence-band top and 5.32 eV below the conduction-band bottom. (+3/+2) lies 4.99 eV above the valence-band top and 3.13 eV below the conduction-band bottom. (+2/+1) lies 5.65 eV above the valence-band top and 2.47 eV below the conduction-band bottom. (+1/0) lies 7.01 eV above the valence-band top and 1.11 eV below the conduction-band bottom. (0/−2) lies 7.79 eV above the valence-band top and 0.33 eV below the conduction-band bottom. It takes more than one electron at once (negative U), and there the charge −1 lies 0.35 eV higher.", "Counting from the valence-band top, the study from r²SCAN's energies, in HSE06's gap of 8.11 eV on r²SCAN's structure, has (+4/+3) at 3.16 eV; (+3/+2) at 5.04 eV; (+2/+1) at 5.68 eV; (+1/0) at 7.00 eV; (0/−2) at 7.93 eV.", "At a charge of +4, it has 6 O at 1.80 to 2.18 Å, and one Al atom has moved 2.8 Å away from it. At a charge of +3, with one unpaired electron and 83% of the atoms' spin on one Ti, it has 6 O at 1.90 to 2.16 Å, and one Al atom has moved 2.8 Å away from it. At a charge of +2, with two unpaired electrons and 72% of the atoms' spin on one Ti, it has 6 O at 2.02 Å and 2 Al at 2.29 Å. At a charge of +1, with one unpaired electron and 76% of the atoms' spin on one Ti, it has 6 O at 2.08 Å and 2 Al at 2.23 Å. At a charge of 0, with two unpaired electrons and 70% of the atoms' spin on one Ti, it has 6 O at 2.14 Å and 2 Al at 2.21 Å.", "At a charge of −4 it can rearrange, but the best such structure that was found misses being stable by 0.69 eV where it comes nearest: it has 5 O at 2.15 to 2.47 Å and 4 Al at 2.26 to 2.50 Å, and one O atom has moved 1.6 Å away from it.", "The defect's own relaxation in HSE06 gained 0.03 eV at +4, 0.02 eV at +3, 0.01 eV at +2, 0.01 eV at +1, 0.02 eV at 0, 0.04 eV at −1, 0.02 eV at −2, 0.03 eV at −3 and 0.10 eV at −4.", "At a charge of +2 the defect can capture a hole from the valence-band top, which frees 4.99 eV. The atoms then rearrange, by 19.7 amu^½ Å in mass-weighted distance, and give 2.19 eV to phonons, so the emission peaks at 2.80 eV. Of that relaxation, 0.73 eV is the correction for the cell's size, mostly for the ions' polarisation beyond it. The motion and its forces are only those within the cell. An atom moves by 1.5 Å or more, even to the nearest copy of the final structure. Any error in HSE06's gap passes into these energies. So this capture's relaxation probably includes a step from one well to another, which one pair of parabolas doesn't describe, and no phonon energy, Huang–Rhys factor, barrier or width is given. This isn't the light of a transition within Ti's own d or f shells, which wasn't calculated. This hybrid's light, as it's calculated here, wasn't checked against measurement. The guest has a host atom's site at a charge of +3 but not at +2, so the zero-phonon line and any relaxation energy include that rearrangement, which a capture may not bring about.", "Where Ti has a partly filled d or f shell, its levels are less sure, since its starting structures and spins come from semilocal functionals, and a hybrid too can misplace such a shell.", "HSE06 often makes so wide a gap too narrow, by a few tenths of an eV or, in the widest, by over 2 eV, so levels may lie further from one edge or both than is given, and one just inside the true gap may be missed."], "on DD-RSH-CAM": ["Our DFT code then relaxed the perfect cell and twelve of the defect's structures in DD-RSH-CAM, on the same lattice. The perfect cell's atoms hardly moved. The valence-band top and the gap of 9.99 eV are DD-RSH-CAM's by our DFT code for the crystal's own cell, whose atoms were relaxed likewise, but on a k-mesh and with its symmetry kept. That widened the gap by 0.01 eV. DD-RSH-CAM's share of exact exchange falls from 100% at short range to 32% at long range, which is the inverse of the crystal's electronic permittivity, and is half way between at 0.3 Å.", "At each structure's end our DFT code searched for a lower electronic state, with the net spin free. The atoms were held in that search, so it can miss a state that is lower only once they have moved. For the states that count it found none more than 0.03 eV lower.", "With r²SCAN, VASP also relaxed the states that are stable or nearly so in a larger supercell, of 190 atoms whose images lie 12.7 Å apart, and corrected them likewise. That changed their energies by −0.19 eV at +4, −0.02 eV at +3, −0.03 eV at +2, −0.10 eV at +1, −0.16 eV at 0, −0.17 eV at −1, −0.21 eV at −2 and +0.84 eV at −4. DD-RSH-CAM wasn't run in that cell, and its energies at those charges are given the same changes. A still larger cell might move a level by up to as much again, either way. Any other charge takes the change of the nearest one that was repeated.", "As the Fermi level rises through the gap, the defect's charge goes from +4 to +3, then +2, then +1, then 0, then −2, then −3, then −4. (+4/+3) lies 3.70 eV above the valence-band top and 6.29 eV below the conduction-band bottom. (+3/+2) lies 6.55 eV above the valence-band top and 3.44 eV below the conduction-band bottom. (+2/+1) lies 7.26 eV above the valence-band top and 2.73 eV below the conduction-band bottom. (+1/0) lies 8.51 eV above the valence-band top and 1.48 eV below the conduction-band bottom. (0/−2) lies 9.09 eV above the valence-band top and 0.90 eV below the conduction-band bottom. It takes more than one electron at once (negative U), and there the charge −1 lies 0.29 eV higher. (−2/−3) lies 9.71 eV above the valence-band top and 0.28 eV below the conduction-band bottom. (−3/−4) lies 9.74 eV above the valence-band top and 0.25 eV below the conduction-band bottom.", "Counting from the valence-band top, the study from r²SCAN's energies, in HSE06's gap of 8.1 eV, has (+4/+3) at 3.16 eV; (+3/+2) at 5.04 eV; (+2/+1) at 5.68 eV; (+1/0) at 7.00 eV; (0/−2) at 7.93 eV. That puts (+4/+3) 4.95 eV, (+3/+2) 3.07 eV, (+2/+1) 2.43 eV, (+1/0) 1.11 eV and (0/−2) 0.18 eV below HSE06's conduction-band bottom.", "At a charge of +4, it has 6 O at 1.80 to 2.16 Å, and one Al atom has moved 2.8 Å away from it. At a charge of +3, with one unpaired electron and 85% of the atoms' spin on one Ti, it has 6 O at 1.91 to 2.14 Å, and one Al atom has moved 2.8 Å away from it. At a charge of +2, with two unpaired electrons and 74% of the atoms' spin on one Ti, it has 6 O at 2.02 Å and 2 Al at 2.30 Å. At a charge of +1, with one unpaired electron and 78% of the atoms' spin on one Ti, it has 6 O at 2.08 Å and 2 Al at 2.23 Å. At a charge of 0, with two unpaired electrons and 72% of the atoms' spin on one Ti, it has 6 O at 2.14 Å and 2 Al at 2.22 Å.", "The defect's own relaxation in DD-RSH-CAM gained 0.07 eV at +4, 0.04 eV at +3, 0.03 eV at +2, 0.03 eV at +1, 0.05 eV at 0, 0.14 eV at −1, 0.14 eV at −2, 0.15 eV at −3 and 0.39 eV at −4.", "At a charge of +4 the defect can capture an electron from the conduction-band bottom, which frees 6.29 eV. The atoms then move, by 1.2 amu^½ Å in mass-weighted distance, and give 1.48 eV to phonons, so the emission peaks at 4.81 eV. Of that relaxation, 0.52 eV is the correction for the cell's size, mostly for the ions' polarisation beyond it. The motion and its forces are only those within the cell. By the forces that set off that motion, the phonons' mean energy is 95 meV, and so the Huang–Rhys factor is 16. That makes the band 0.88 eV wide at half its height in the cold, and 0.91 eV at 300 K. The two states' parabolas cross 3.9 eV up, which is the classical barrier to capture without light. Any error in DD-RSH-CAM's gap passes into these energies. Stiff modes rule the phonons' mean energy, so the Huang–Rhys factor is a lower bound. This isn't the light of a transition within Ti's own d or f shells, which wasn't calculated. This hybrid's light, as it's calculated here, wasn't checked against measurement.", "Where Ti has a partly filled d or f shell, its levels are less sure, since its starting structures and spins come from semilocal functionals, and a hybrid too can misplace such a shell. That near the conduction-band bottom, and at so high a charge, (−2/−3) and (−3/−4) may not lie in the gap at all, given the error of the correction for the cell's size.", "The charge −3 is stable by only 0.01 eV, which is within this method's error, so it may not be stable at all. In our tests on oxides of Zn, Cd or main-group metals, DD-RSH-CAM's gap was usually wider than the measured one, in nine of them by 0.7 eV on average. So this gap may be too wide, and levels may lie nearer one edge or both than is given."]}, "run_times": ["HSE06 single point, with a search for lower states, in our DFT code (80 atoms): 145 s on 8 vCPUs (AMD EPYC).", "HSE06 relaxation, with a search for lower states, in our DFT code, 8 runs (80 to 81 atoms): 60 to 1,529 s each on 8 vCPUs (AMD EPYC, Intel Xeon).", "HSE06 band edges of the host in our DFT code (10 atoms): 10 s on 16 vCPUs (AMD EPYC).", "HSE06 relaxation of the host's own cell in our DFT code (10 atoms): 27 s on 8 vCPUs (Intel Xeon).", "HSE06 band edges of the host in our DFT code (10 atoms): 23 s on 8 vCPUs (AMD EPYC).", "HSE06 relaxation, with a search for lower states, in our DFT code, 7 runs (81 atoms): 12 to 32 s each on one H200.", "DD-RSH-CAM single point, with a search for lower states, in our DFT code (80 atoms): 190 s on 8 vCPUs (AMD EPYC).", "DD-RSH-CAM relaxation, with a search for lower states, in our DFT code, 7 runs (80 to 81 atoms): 142 to 3,812 s each on 8 vCPUs (AMD EPYC, Intel Xeon).", "DD-RSH-CAM band edges of the host in our DFT code (10 atoms): 16 s on 16 vCPUs (AMD EPYC).", "DD-RSH-CAM relaxation of the host's own cell in our DFT code (10 atoms): 128 s on 8 vCPUs (Intel Xeon).", "DD-RSH-CAM band edges of the host in our DFT code (10 atoms): 110 s on 8 vCPUs (Intel Xeon).", "DD-RSH-CAM relaxation, with a search for lower states, in our DFT code, 7 runs (81 atoms): 22 to 57 s each on one H200.", "HSE06 single point, with a search for lower states, in our DFT code (81 atoms): 12 s on one H200.", "DD-RSH-CAM single point, with a search for lower states, in our DFT code (81 atoms): 45 s on one H200.", "HSE06 single point of a reference in our DFT code (2 atoms): 37 s on 8 vCPUs (AMD EPYC).", "r²SCAN single point, with a search for lower states, in our DFT code, 7 runs (80 to 81 atoms): 30 to 227 s each on 8 vCPUs (AMD EPYC, Intel Xeon).", "r²SCAN single point of a reference in our DFT code (2 atoms): 6 s on 8 vCPUs (AMD EPYC).", "G₀W₀ of the host in our DFT code (10 atoms): 29 s on 16 vCPUs (Intel Xeon).", "G₀W₀ of a doped supercell in our DFT code (81 atoms): 22 s on 16 vCPUs (AMD EPYC)."]}